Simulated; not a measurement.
{"formula": "CsYZnSe3", "space_group": "Cmcm", "property": "the gap in a hybrid made for molecules, with unscreened exchange at long range", "method": {"name": "a long-range corrected hybrid, starting from the crystal as relaxed in r²SCAN+rVV10", "program": "dft", "settings": {"hybrid": "LC-wPBE"}, "run_in": "LC-ωPBE", "as_run": ["The DFT code calculated the crystal as relaxed in r²SCAN+rVV10, with no atom moved, in LC-ωPBE, which has no exact exchange at short range and 100% at long range, on PBE."], "in_general": "CAM-B3LYP (Yanai et al., 2004) and LC-ωPBE (Vydrov and Scuseria, 2006) lack a crystal's screening. Spin–orbit coupling and zero-point motion are left out. Allowing for those, in our tests CAM-B3LYP's gaps were 1 to 3 eV too wide in semiconductors and main-group oxides, and LC-ωPBE's 4 to 5, reaching 5 and 7 with partly filled d shells. CAM-B3LYP was within about 1 eV in alkali halides and alkaline-earth fluorides. The DFT code gives the levels and the moments. Our own scripts find the band edges, taking levels between the k-mesh's points from a like hybrid of shorter range."}, "notes": ["The DFT code calculated the crystal as relaxed in r²SCAN+rVV10, with no atom moved, in LC-ωPBE, which has no exact exchange at short range and 100% at long range, on PBE."], "values": {"band_gap_by_LC-ωPBE_in_eV": 7.71}, "structure": {"cell": {"a": 4.129, "b": 15.784, "c": 10.908}, "sites": [["Cs", "4c", 0, 0.2589, 0.25], ["Y", "4a", 0, 0, 0], ["Zn", "4c", 0, 0.5409, 0.25], ["Se", "4c", 0, 0.946, 0.25], ["Se", "8f", 0, 0.3807, 0.5587]], "relaxed_in": "r²SCAN+rVV10", "starting_structure": "a measured one from the Crystallography Open Database"}, "notes_on_the_results": {"notes": ["Band gap (LC-ωPBE): 7.71 eV, indirect, from Γ to the zone-boundary point k = (0, 1, 0). The least direct gap is 7.79 eV, at Γ. r²SCAN+rVV10's own gap is 2.55 eV, and its least direct gap is 2.60 eV. Here k is in the reciprocal axes of the conventional cell."]}, "run_times": {"this_calculation": ["LC-ωPBE single point (12 atoms, 48 k-points): 2.9 min on 16 vCPUs (Intel Xeon).", "The DFT code, double-range-separated hybrid single point with band energies (12 atoms, 48 k-points, bands at 1 k-point): 3.2 min on 16 vCPUs (Intel Xeon).", "Together these used 98 vCPU-minutes."]}}